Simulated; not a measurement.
{"material": "amorphous Y₀.₆Lu₀.₄O₁.₅ on GaP", "family": "amorphous insulators on silicon, germanium and other cubic channels", "design": {"channel": "GaP", "host": "Y", "guest": "Lu", "share": 0.4, "nitrogen": 0}, "what": "one cell of amorphous Y₀.₆Lu₀.₄O₁.₅", "formula": "Lu16Y24O60", "method": "Quenched from the melt with the learned potential PET-MAD, which also gave the vibrations, and relaxed with its cell in r²SCAN (our DFT code). The gap with vibrations is from one snapshot, so its difference from the gap at rest is noisy. A gap is at Γ. It passes over one filled level for every 20 anions, and up to as many empty ones that are spread over fewer than ten atoms. The optical permittivity is from r²SCAN in VASP.", "check_against_measurements": {"summary": "This method failed its check, against internal photoemission from one group on 12 channels and photoemission from seven groups on silicon. Between channels, a change in the insulator's conduction edge over the channel's valence edge was 0.68 eV off (root mean square), where 0.5 was allowed and predicting no change gives 0.70. A change of insulator was 0.69 eV off for electrons, against 0.64, and 0.87 for holes, against 0.92. Without silica, both were about twice as far off as predicting no change. Against internal photoemission, the conduction edges of insulators other than silica lay 0.5 eV too low on silicon, on average, and 0.5 eV too high on germanium. Barriers for holes were 0.7 eV too high on average, and Al₂O₃'s and HfO₂'s on silicon 0.9 to 2.3 eV too high. Nine of the alloy channels weren't compared, SiGe among them. The channel's gap, which the barrier for electrons subtracts, is unchecked, as are the density, the permittivity and the bonds.", "properties": {}}, "caveats": ["By our own rule, a cell is partly crystallised if its cations' strongest Bragg peak is over half a perfect crystal's. Glassy ones have 0.15 to 0.4 of it, and some lie between.", "The hybrid's gaps of these glasses can miss those of real films by about 2 eV either way. Silica's is 9.9 eV against a measured 8.9 (Afanas'ev and Stesmans, 2000)."], "quench_ps": 13.8, "partly_crystallised": false, "density_g_cm3": 6.75, "optical_permittivity_zz": 3.789, "gap_ev": {"r2scan": 3.842, "hse06": 4.929, "dielectric_dependent_pbe0": 5.791, "dielectric_dependent_pbe0_with_vibrations": 5.225}, "cations": {"Lu": {"anions_around": 6.062, "median_bond_angstrom": 2.223}, "Y": {"anions_around": 6.333, "median_bond_angstrom": 2.286}}, "largest_force_left_ev_angstrom": 0.029, "structure_from_learned_potential": {"lattice_angstrom": [[11.359, 0.0, 0.0], [0.0, 11.359, 0.0], [0.0, 0.0, 11.359]], "sites_fractional": [["O", 0.3527, 0.0668, 0.2523], ["Lu", 0.9439, 0.3018, 0.1307], ["Y", 0.3399, 0.7737, 0.5604], ["Lu", 0.5865, 0.7044, 0.6667], ["O", 0.4956, 0.5799, 0.9223], ["O", 0.8794, 0.6033, 0.4969], ["O", 0.6502, 0.2582, 0.803], ["Lu", 0.5838, 0.9843, 0.6906], ["Lu", 0.7315, 0.684, 0.3924], ["Y", 0.4595, 0.6073, 0.3279], ["O", 0.7545, 0.0274, 0.7673], ["O", 0.0999, 0.6515, 0.353], ["Lu", 0.0071, 0.811, 0.3292], ["Y", 0.5406, 0.4379, 0.5677], ["O", 0.4755, 0.156, 0.4599], ["O", 0.1497, 0.7472, 0.5801], ["O", 0.2882, 0.6016, 0.1765], ["O", 0.4092, 0.443, 0.4192], ["Y", 0.0454, 0.9151, 0.0426], ["O", 0.7837, 0.2989, 0.0376], ["Y", 0.7341, 0.8973, 0.1751], ["Lu", 0.4622, 0.2468, 0.8567], ["O", 0.0216, 0.5956, 0.72], ["O", 0.9416, 0.1325, 0.6005], ["O", 0.898, 0.0116, 0.9572], ["Y", 0.4608, 0.9598, 0.3891], ["O", 0.9748, 0.7641, 0.9254], ["Y", 0.6619, 0.1746, 0.3862], ["O", 0.7343, 0.5184, 0.3116], ["Lu", 0.2029, 0.2291, 0.0364], ["O", 0.0394, 0.9639, 0.4431], ["O", 0.6888, 0.3262, 0.5142], ["Y", 0.6732, 0.4426, 0.892], ["O", 0.5808, 0.6231, 0.4867], ["O", 0.6557, 0.5267, 0.7091], ["O", 0.2767, 0.348, 0.179], ["O", 0.658, 0.035, 0.0434], ["Lu", 0.8375, 0.5855, 0.6838], ["O", 0.1367, 0.8994, 0.2181], ["O", 0.9178, 0.806, 0.1652], ["O", 0.8265, 0.8503, 0.3928], ["Y", 0.0689, 0.5754, 0.5312], ["Y", 0.2917, 0.7909, 0.1619], ["O", 0.7697, 0.7688, 0.6764], ["Y", 0.8852, 0.632, 0.0444], ["O", 0.5236, 0.8616, 0.5578], ["Lu", 0.3745, 0.2797, 0.332], ["O", 0.3094, 0.3534, 0.9075], ["O", 0.0808, 0.173, 0.1816], ["Lu", 0.1386, 0.9408, 0.599], ["O", 0.4393, 0.0845, 0.7487], ["O", 0.4065, 0.6223, 0.6669], ["Y", 0.5065, 0.1106, 0.1281], ["O", 0.218, 0.8433, 0.9732], ["O", 0.538, 0.3366, 0.0081], ["O", 0.3754, 0.128, 0.9848], ["O", 0.0591, 0.3287, 0.9757], ["O", 0.2778, 0.8489, 0.74], ["O", 0.2216, 0.2134, 0.4442], ["Lu", 0.5896, 0.6753, 0.0697], ["O", 0.8567, 0.5183, 0.8662], ["O", 0.9904, 0.9083, 0.7187], ["O", 0.4426, 0.7949, 0.0497], ["O", 0.8103, 0.2768, 0.2874], ["O", 0.0492, 0.4107, 0.4123], ["Y", 0.3827, 0.4686, 0.0501], ["Y", 0.8113, 0.8608, 0.8547], ["Y", 0.3425, 0.1592, 0.5956], ["Y", 0.1669, 0.0663, 0.3159], ["O", 0.1799, 0.1012, 0.7011], ["Lu", 0.9968, 0.4046, 0.8144], ["Y", 0.2887, 0.0022, 0.863], ["O", 0.9776, 0.4888, 0.1534], ["Lu", 0.114, 0.7381, 0.7986], ["O", 0.2397, 0.6142, 0.8693], ["Lu", 0.3892, 0.7361, 0.8765], ["O", 0.7195, 0.5388, 0.0522], ["O", 0.7042, 0.0691, 0.5464], ["Lu", 0.7803, 0.2268, 0.6592], ["Y", 0.2992, 0.4728, 0.7552], ["O", 0.9005, 0.3885, 0.6228], ["Y", 0.8455, 0.416, 0.4207], ["O", 0.1335, 0.0721, 0.9447], ["O", 0.518, 0.5249, 0.1738], ["O", 0.6267, 0.749, 0.2464], ["O", 0.6116, 0.0155, 0.2805], ["O", 0.5465, 0.8305, 0.7996], ["O", 0.5439, 0.2587, 0.2487], ["Y", 0.668, 0.3933, 0.1737], ["O", 0.737, 0.7777, 0.0122], ["O", 0.2994, 0.9732, 0.5071], ["O", 0.373, 0.782, 0.353], ["Y", 0.0685, 0.2739, 0.5505], ["Y", 0.0027, 0.0894, 0.801], ["Lu", 0.7564, 0.1474, 0.9317], ["O", 0.1458, 0.3963, 0.6717], ["Y", 0.8572, 0.9515, 0.559], ["O", 0.8946, 0.2429, 0.8148], ["O", 0.4206, 0.3322, 0.6817], ["Y", 0.1389, 0.496, 0.25]]}, "structure_after_r2scan": {"lattice_angstrom": [[11.611, -0.225, -0.048], [-0.225, 11.069, 0.353], [-0.048, 0.353, 11.296]], "sites_fractional": [["O", 0.3529, 0.0834, 0.2585], ["Lu", 0.9421, 0.2931, 0.1259], ["Y", 0.3292, 0.776, 0.5493], ["Lu", 0.5889, 0.7059, 0.652], ["O", 0.4984, 0.5727, 0.9101], ["O", 0.896, 0.6258, 0.4761], ["O", 0.6478, 0.2505, 0.7915], ["Lu", 0.5853, 0.9895, 0.6968], ["Lu", 0.7375, 0.694, 0.3772], ["Y", 0.4642, 0.6143, 0.3177], ["O", 0.76, 0.0208, 0.7717], ["O", 0.1107, 0.6393, 0.3437], ["Lu", 0.0126, 0.7982, 0.3572], ["Y", 0.549, 0.427, 0.5603], ["O", 0.4807, 0.1613, 0.4701], ["O", 0.1436, 0.7527, 0.5441], ["O", 0.2981, 0.5961, 0.1822], ["O", 0.4155, 0.4445, 0.4186], ["Y", 0.0341, 0.9147, 0.0641], ["O", 0.7832, 0.3001, 0.0315], ["Y", 0.731, 0.9138, 0.1784], ["Lu", 0.461, 0.238, 0.8569], ["O", 0.0231, 0.6046, 0.7234], ["O", 0.9384, 0.1339, 0.6043], ["O", 0.8912, 0.0096, 0.9696], ["Y", 0.4584, 0.97, 0.3897], ["O", 0.9675, 0.7508, 0.9563], ["Y", 0.6653, 0.1797, 0.3865], ["O", 0.7698, 0.5449, 0.2725], ["Lu", 0.2016, 0.2261, 0.037], ["O", 0.0339, 0.9675, 0.4524], ["O", 0.7017, 0.3396, 0.4998], ["Y", 0.6709, 0.4426, 0.8822], ["O", 0.5919, 0.6213, 0.4745], ["O", 0.6556, 0.5251, 0.6948], ["O", 0.2784, 0.3424, 0.1764], ["O", 0.6453, 0.0426, 0.0445], ["Lu", 0.8396, 0.5865, 0.6684], ["O", 0.1375, 0.8934, 0.2337], ["O", 0.9101, 0.8004, 0.1961], ["O", 0.8106, 0.8725, 0.3911], ["Y", 0.0731, 0.5654, 0.5361], ["Y", 0.2846, 0.7878, 0.1618], ["O", 0.7728, 0.7713, 0.6653], ["Y", 0.8727, 0.6344, 0.0955], ["O", 0.5135, 0.8703, 0.5626], ["Lu", 0.3797, 0.2808, 0.3313], ["O", 0.3152, 0.3458, 0.9099], ["O", 0.0744, 0.1622, 0.1825], ["Lu", 0.1311, 0.9316, 0.6101], ["O", 0.4333, 0.0704, 0.7576], ["O", 0.4046, 0.6327, 0.6684], ["Y", 0.5066, 0.1294, 0.1262], ["O", 0.1918, 0.8379, 0.9893], ["O", 0.5414, 0.3186, 0.0096], ["O", 0.3668, 0.1171, 0.9904], ["O", 0.0621, 0.3328, 0.9767], ["O", 0.2599, 0.8377, 0.7471], ["O", 0.2269, 0.2177, 0.446], ["Lu", 0.5873, 0.6867, 0.0542], ["O", 0.847, 0.5049, 0.8436], ["O", 0.9913, 0.8981, 0.7369], ["O", 0.4263, 0.7871, 0.0312], ["O", 0.8101, 0.2808, 0.2819], ["O", 0.0535, 0.402, 0.4142], ["Y", 0.3796, 0.4749, 0.0471], ["Y", 0.8144, 0.8474, 0.8571], ["Y", 0.3426, 0.1527, 0.5985], ["Y", 0.1689, 0.0636, 0.3252], ["O", 0.1745, 0.1033, 0.6989], ["Lu", 0.995, 0.4102, 0.8135], ["Y", 0.2771, 0.9926, 0.8754], ["O", 0.9799, 0.4756, 0.1651], ["Lu", 0.1104, 0.7261, 0.8403], ["O", 0.2483, 0.5996, 0.8842], ["Lu", 0.3977, 0.7282, 0.8558], ["O", 0.714, 0.5488, 0.0319], ["O", 0.7051, 0.0755, 0.5523], ["Lu", 0.7876, 0.2347, 0.6529], ["Y", 0.3026, 0.4685, 0.7544], ["O", 0.9093, 0.4024, 0.6088], ["Y", 0.8623, 0.4264, 0.3986], ["O", 0.1281, 0.0701, 0.9476], ["O", 0.5219, 0.5265, 0.1669], ["O", 0.6185, 0.7541, 0.2373], ["O", 0.6065, 0.025, 0.281], ["O", 0.5672, 0.8183, 0.7998], ["O", 0.5477, 0.2705, 0.2548], ["Y", 0.6718, 0.3987, 0.1637], ["O", 0.7397, 0.7929, 0.0263], ["O", 0.2914, 0.975, 0.5074], ["O", 0.3757, 0.7863, 0.3512], ["Y", 0.0788, 0.2647, 0.5565], ["Y", 0.9982, 0.085, 0.8057], ["Lu", 0.7549, 0.145, 0.928], ["O", 0.1459, 0.4062, 0.6683], ["Y", 0.8503, 0.9519, 0.56], ["O", 0.8966, 0.2421, 0.8114], ["O", 0.4176, 0.3303, 0.6828], ["Y", 0.1459, 0.4832, 0.2528]]}, "run_times": ["r²SCAN and HSE06 on the channel's crystal in our DFT code (8 atoms): 15 s on 16 vCPUs (AMD EPYC).", "melt, quench and vibrations of the glass with PET-MAD, 6 runs (100 atoms): 1,882 to 2,860 s each on 4 vCPUs (AMD EPYC).", "r²SCAN relaxation of the glass in our DFT code, 6 runs (100 atoms): 301 to 1,227 s each on 16 vCPUs (AMD EPYC, Intel Xeon).", "levels of the glass in our DFT code, once with HSE06 and twice with dielectric-dependent PBE0, 6 runs (100 atoms): 494 to 802 s each on 16 vCPUs (AMD EPYC, Intel Xeon).", "melt and quench of the insulator on the channel with PET-MAD, 10 runs (215 atoms): 1,007 to 3,226 s each on 16 vCPUs (AMD EPYC).", "r²SCAN relaxation of the stack in our DFT code, 10 runs (215 atoms): 233 to 725 s each on 16 vCPUs (AMD EPYC, Intel Xeon)."]}